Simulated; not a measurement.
{"formula": "Sr2La4Bi3O2", "space_group": "I4/mmm", "property": "optical response and colour of a metal", "method": {"name": "r²SCAN+rVV10", "program": "dft", "known_error": "In our tests on 21 metals, its reflectance near 633 nm missed the measured one by 4 percentage points in the median, but by 19 to 28 in copper, TiN and AuAl₂, and in an earlier test by 38 in VN."}, "notes": ["The spectrum is that of independent particles, without local fields or spin–orbit coupling. The free electrons' damping isn't calculated, but taken as 0.1 eV. The transitions between bands are smeared by 0.1 eV, and their lifetimes, which would smooth peaks and dips, are left out.", "A reflectance is a flat surface's at normal incidence, and the colour is that of its mirror reflection in daylight. They and ε are means over polarisations. The film is free-standing and has that mean ε, and the sunlight is AM1.5G. The sphere is far smaller than the wavelength, and a value for a range is a mean over photon energy. The dip is the lowest clear local minimum from 390 to 750 nm, and its place is only rough.", "r²SCAN+rVV10 misplaces the f levels of La, so the transitions from or to them are unreliable.", "The lowest plasmon is taken as the first energy at which ε₁ rises through zero with an ε₂ under 2, or under 5 if that zero is sharp. The strongest peak of energy loss can lie far higher. Over 8 eV ε₁ often grazes zero, so the plasmon can be many eV wide, and another zero could have counted. Its energy hasn't been tested against measurement."], "structure": {"cell": {"a": 4.926, "c": 26.908}, "sites": [["Sr", "4e", 0, 0, 0.304], ["La", "8g", 0, 0.5, 0.0829], ["Bi", "2a", 0, 0, 0], ["Bi", "4e", 0, 0, 0.1757], ["O", "4e", 0, 0, 0.3992]], "relaxed_in": "r²SCAN+rVV10", "starting_structure": "a calculated one from the Alexandria database"}, "values": {"unscreened_plasma_energy_of_free_electrons_eV": 2.41, "least_unscreened_plasma_energy_over_polarisations_eV": 0.34, "polarisation_of_plasmon_and_onset": "across c", "lowest_plasmon_eV": 11.26, "interband_onset_eV": null, "reflectance_percent": {"450 nm": 39, "550 nm": 33, "633 nm": 26, "650 nm": 25}, "permittivity_at_633_nm": {"ε1": 8.0, "ε2": 4.1}, "dip_in_reflectance": {"wavelength_nm": 690, "reflectance_percent": 23}, "interband_ε2": {"0.5 eV": 21, "0.75 eV": 15, "1 eV": 5.7, "1.25 eV": 8.0, "1.5 eV": 6.9, "2 eV": 4.3, "3 eV": 12, "5 eV": 7.7}, "colour_CIELAB": {"L*": 63, "a*": -4, "b*": -9, "C*": 10}, "sunlight_absorbed_by_an_opaque_piece_percent": 64, "daylight_through_a_10_nm_film_percent": 49, "width_of_hyperbolic_range_eV": 0.04, "absorption_of_a_small_sphere_in_water_um2_per_um3": {"400 to 700 nm": 9.7, "700 to 1350 nm": 9.9}, "mean_interband_ε2_from_800_to_2500_nm": 11}, "ground_state": {"method": "r²SCAN+rVV10", "program": "dft", "energy_above_hull_meV_per_atom": 42, "magnetic_order": "none"}, "notes_on_the_results": {"notes": ["The free electrons' plasma energy is 2.41 eV (2.9 across c and 0.3 along c). The plasmon is given for light polarised across c, where the crystal conducts best. That polarisation's ε₁ first rises through zero at 1.05 eV, but with an ε₂ of 5.4 that is too damped to count as a plasmon. The lowest zero that is sharp, or has little loss, is the plasmon at 11.26 eV.", "Up to 8 eV, the mean ε₂ of the transitions between bands has local peaks of 25 at 0.6 eV and 12 at 3.0 eV. For light polarised across c, the ε₂ of the transitions between bands is already over 1 at 0.3 eV, the lowest energy that is looked at, so no onset is given. A clear window, in which it stays under 1 just above the plasmon, is looked for only where the plasmon lies under 5 eV.", "At 633 nm, depending on the polarisation, it reflects 27% across c and 24% along c, a contrast of 3 points.", "Between 0.5 and 5 eV, a small sphere of it in water absorbs with its most prominent peak at 0.97 eV, where its cross-section for each volume is 14 μm² per μm³ and ε is −3.2 + 5.1i for the polarisation that absorbs most. By 5 eV that cross-section has risen further, to 56. The sphere's plasmon needs ε₁ near −3.5 and a small ε₂.", "From 0.3 eV, the lowest energy that is looked at, to 1.04 eV, ε₁ is negative for one polarisation and positive for another, and that is the widest of several such stretches. But to count as hyperbolic it has to be larger in size than ε₂ in both, and no such range is 0.05 eV wide. Within that stretch it comes nearest at 0.89 eV, where ε is −7.4 + 6.3i across c and 9.1 + 7.5i along c."]}, "run_times": {"this_property": ["r²SCAN+rVV10 single point with independent-particle optics (11 atoms, 243 k-points, 209 bands, k·p interpolation between the k-points): 2.8 min on 4 vCPUs (AMD EPYC)."]}}